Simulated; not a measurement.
{"formula": "Ca6VO8", "space_group": "I4/mmm", "property": "orbital make-up of the electronic states", "method": {"name": "r²SCAN+U (U = 1 eV on V), with Löwdin's projections of the states", "program": "our DFT code", "known_error": "In our tests on eleven compounds of Cr to Ni, VASP's U, which acts on other orbitals than our DFT code's, gave the d states 1 to 9 points more of the valence edge, in one made the lowest empty state another band's, and moved the d states' centre up by up to 0.4 eV and the anion's p down by up to 0.6 in the five where those were compared, while another choice of orbitals often changes a share by 10 to 60% of itself."}, "notes": ["Our DFT code projects the states on free atoms' orbitals, made orthogonal by Löwdin's method, and our own script averages over energy, so counts and shares are approximate.", "A shell's centre is the mean energy of the middle 80% of its filled states, over all its element's atoms, and its marks are the means around their 10% and 90% points. Its count includes its share of the bonds, so a formally empty shell has one too.", "What a shell has below the lowest energy that is counted, as in the 2s bands of N, O and F, is left out, so its count can be short.", "Energies are from the valence-band top, and states are counted down to −12 eV. A shell may have gaps between its marks, so its centre is a mean and needn't be a level. Weight in a distant band can pull a mark far out, and the centre too.", "The U lowers the filled states of the shell that it acts on and raises the empty ones, so these figures depend on its size.", "The shares of the highest filled and the lowest empty state are means over any states that are degenerate with them. Those within 0.3 eV can differ, since a flatter band nearby can outweigh that state.", "The rest of the states lies in shells that aren't named, such as most elements' outer s, or in no orbital, as between the atoms. Most metals' empty p shells aren't projected on, so their neighbours' counts and shares take in part of that weight.", "The empty d shell of Ca is projected on for the shares, and not for the counts.", "The d shell of Ca is wide enough to take in part of the neighbours' states, so its weight in the filled states can be too high.", "The remaining notes are on the crystal's structure and ground state.", "r²SCAN+U can choose the wrong magnetic order, or give one to a crystal that really has none.", "A U can give moments to a compound with one d electron that really has none, as it does the metal SrVO₃, and VO₂, whose ions really pair.", "With a U, an order of the d orbitals can distort a crystal far more than it really does."], "caution": "The crystal's structure or ground state is in some doubt; see the notes after the results.", "values": {"filled_shells": {"V 3d": {"electrons_per_atom": 2.9, "centre_eV": -3.51, "lower_mark_eV": -4.7, "upper_mark_eV": -0.2}, "O 2p": {"electrons_per_atom": 5.3, "centre_eV": -3.14, "lower_mark_eV": -4.4, "upper_mark_eV": -2.1}}, "shares_within_0.3_eV_of_the_valence_band_top_percent": {"V 3d": 65, "O 2p": 30, "Ca 3d": 2, "the rest": 3}, "shares_within_0.3_eV_of_the_conduction_band_bottom_percent": {"V 3d": 77, "O 2p": 18, "Ca 3d": 3, "the rest": 3}, "shares_of_the_highest_filled_state_percent": {"V 3d": 61, "O 2p": 36, "Ca 3d": 1, "the rest": 2}, "shares_of_the_lowest_empty_state_percent": {"V 3d": 78, "O 2p": 13, "Ca 3d": 7, "the rest": 2}, "other_spins_edge_below_the_valence_band_top_eV": 1.77, "other_spins_edge_above_the_conduction_band_bottom_eV": 0.65, "top_and_bottom_have_opposite_spins": false}, "structure": {"cell": {"a": 6.633, "c": 9.419}, "sites": [["Ca", "4c", 0, 0.5, 0], ["Ca", "8f", 0.25, 0.25, 0.25], ["V", "2a", 0, 0, 0], ["O", "4d", 0, 0.5, 0.25], ["O", "4e", 0, 0, 0.2148], ["O", "8h", 0.2104, 0.2104, 0]], "relaxed_in": "r²SCAN+U (U = 1 eV on V)", "starting_structure": "a calculated one from the Alexandria database"}, "ground_state": {"method": "r²SCAN+U", "program": "our DFT code", "energy_above_hull_meV_per_atom": 27, "magnetic_order": "ferromagnetic", "kind_of_order_is_decided_in_this_method": false}, "notes_on_the_results": {"notes": ["The remaining notes are on the crystal's structure and ground state.", "The crystal's structure is within 0.1 Å of space group Fm-3m.", "The crystal's relaxation began in space group Fm-3m with 15 atoms in the primitive cell, and didn't keep that symmetry.", "The magnetic order is undecided, since the lowest states are too close to rank with confidence.", "The gap depends on the order: in r²SCAN+U and on the same k-points, another state, with opposed spins and no net moment, has a gap that is 0.16 eV wider.", "The electrons with a U may settle in several states, and this is the lowest that a search found in this cell."]}, "run_times": {"this_property": ["Our DFT code, r²SCAN+U single point with density of states, 2 runs (15 atoms, 6×6×6 k-mesh, 12×12×12 k-mesh for the density of states, spin-polarised): 60 to 90 s each on 16 vCPUs (Intel Xeon).", "Of these, the runs added for the analysis of the shells used 16 vCPU-minutes.", "Of these, the runs added for the analysis of the band edges used 24 vCPU-minutes."]}}